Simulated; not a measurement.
{"material": "amorphous Ge₅₀Pb₅₀ oxide", "nominal_atomic_percent": {"Ge": 20.0, "O": 60.0, "Pb": 20.0}, "how_its_cells_were_made": "The learned potential PET-MAD-S 1.6 cooled 6 melts of about 100 atoms (starting temperature 3500 to 3800 K) at 77 to 84 K/ps, with its pressure corrected to DFT's, to 45% of their starting temperature, and then to 300 K in a few ps. VASP, in r²SCAN+rVV10 without spin, then relaxed each glass's atoms and volume at 0 K. Springs kept the hot anions from pairing. So fast a quench leaves more disorder than a real glass has, and the composition may really crystallise or unmix.", "cell": "Number 1 of 6. One cell's values scatter about the glass's.", "atoms_in_the_cell": {"Ge": 20, "O": 60, "Pb": 20}, "structure": {"method": "A learned potential's quench, last relaxed in r²SCAN+rVV10 by our DFT code.", "cubic_cell_side_angstrom": 12.041, "positions_angstrom": {"Ge": [[3.47, 0.14, 7.31], [8.71, 3.36, 4.05], [5.96, 0.06, 2.1], [0.99, 7.34, 11.22], [10.56, 1.86, 9.54], [12.01, 3.19, 3.41], [0.66, 11.99, 8.17], [7.31, 11.2, 4.82], [10.9, 7.56, 7.23], [4.53, 0.55, 4.57], [11.48, 9.85, 3.22], [7.42, 5.12, 6.3], [3.54, 5.71, 11.96], [6.14, 6.92, 1.09], [6.21, 11.47, 11.28], [0.77, 0.77, 11.27], [10.8, 7.93, 1.02], [6.24, 8.6, 10.27], [7.75, 2.04, 10.58], [4.23, 9.06, 7.91]], "O": [[3.22, 11.99, 5.56], [6.2, 3.85, 6.17], [0.25, 1.8, 4.39], [2.72, 7.19, 11.4], [4.49, 6.3, 1.29], [4.07, 5.17, 4.14], [6.68, 7.49, 2.62], [4.59, 11.58, 3.15], [0.72, 9.0, 10.77], [2.01, 1.0, 7.79], [5.94, 8.21, 11.95], [8.42, 4.7, 7.69], [11.08, 1.19, 11.09], [1.04, 11.62, 9.9], [11.36, 9.54, 1.47], [5.53, 9.29, 6.8], [7.4, 11.89, 3.15], [10.26, 8.15, 8.75], [0.45, 2.58, 1.82], [6.8, 6.75, 6.2], [0.19, 6.91, 0.72], [4.44, 2.25, 4.26], [9.78, 7.32, 2.29], [4.66, 11.99, 10.7], [10.29, 3.64, 3.27], [0.06, 8.41, 4.03], [0.79, 4.67, 3.85], [1.63, 2.25, 11.05], [9.77, 7.79, 5.96], [8.57, 4.91, 4.94], [7.5, 0.59, 11.52], [0.56, 7.82, 6.91], [2.42, 4.75, 0.87], [0.61, 11.04, 3.71], [11.1, 5.83, 7.67], [8.46, 3.4, 11.35], [4.41, 4.93, 10.7], [5.97, 0.15, 5.49], [7.04, 5.63, 0.34], [8.87, 1.49, 9.3], [7.65, 3.51, 2.67], [0.27, 10.73, 7.07], [7.1, 9.49, 4.46], [6.98, 10.21, 10.31], [6.34, 2.59, 9.72], [4.74, 1.2, 7.78], [7.15, 7.5, 9.32], [3.18, 7.8, 7.37], [10.9, 3.52, 9.21], [9.92, 10.42, 3.76], [9.98, 8.04, 11.54], [6.05, 10.83, 0.9], [8.71, 2.04, 5.15], [5.58, 1.57, 1.42], [1.32, 11.79, 0.5], [0.46, 6.24, 9.98], [3.25, 10.58, 8.01], [11.25, 0.94, 8.2], [8.41, 11.45, 6.11], [4.61, 8.85, 9.63]], "Pb": [[10.55, 0.12, 5.34], [1.7, 6.18, 7.94], [8.16, 9.35, 2.37], [8.93, 4.64, 1.1], [3.95, 3.86, 5.83], [10.76, 6.54, 4.22], [10.62, 9.76, 10.28], [0.49, 3.89, 0.02], [6.64, 5.09, 10.06], [2.69, 10.27, 11.22], [5.42, 7.82, 4.73], [4.13, 2.07, 9.94], [10.14, 5.93, 9.81], [7.81, 8.71, 7.21], [7.12, 1.68, 7.07], [2.37, 6.03, 3.01], [5.32, 3.57, 2.39], [10.42, 3.83, 6.98], [1.59, 9.45, 5.66], [1.69, 0.7, 2.75]]}}, "density": {"method": "The volume that VASP's r²SCAN+rVV10 gave after the learned potential's quench.", "known_error": "It was 4% from the measured density (root mean square) in 45 oxide glasses and dense films.", "g_per_cm3": 6.24}, "thermal_conductivity": {"method": "Calculated by the harmonic theory of Allen and Feldman, in r²SCAN+rVV10 without spin, by our plane-wave PAW DFT code. That relaxed the cell's atoms again at its volume, to 0.003 eV/Å, and found its force constants by perturbation theory, at 500 eV and Γ. They were interpolated to 4×4×4 wavevectors, with the long-ranged forces of the Born charges. A mode's diffusivity sums its couplings to the others by the heat flux, and we gave that sum's delta function a Gaussian's standard deviation of 0.83 meV, which is four spacings of the lower half of the modes. The modes have Bose–Einstein statistics, and the structure is frozen at every temperature. Anharmonicity, the long free paths of sound waves, any electrons' heat and a film's interfaces are left out.", "known_error": "It usually reads low, and it failed its check on films. For about 55 bulk oxide glasses at room temperature, it gave a median 0.8 of the measured value, and 0.65 to 1.1 for eight in ten. About a quarter of those were measured as diffusivities, which we multiplied by our own heat capacities. For 19 oxide and nitride films the median was 0.8 too, but that range was 0.5 to 1.6, and it predicted the changes between one laboratory's films no better than assuming none. In–Zn and In–Ga–Zn oxides read 0.45 to 0.75, and no oxide of Hf or Zr could be checked. Other temperatures are nearly unchecked, and the cold values can be much lower still, as Si₃N₄'s was at 100 K.", "at_300_k_w_per_m_k": 0.386, "along_x_y_and_z_at_300_k_w_per_m_k": [0.39, 0.372, 0.396], "by_temperature_w_per_m_k": {"100 K": 0.25, "150 K": 0.306, "200 K": 0.343, "250 K": 0.368, "300 K": 0.386, "400 K": 0.409, "500 K": 0.422, "600 K": 0.43}}, "dielectric_response": {"method": "Perturbation theory in r²SCAN+rVV10 by our DFT code, on a shifted 2×2×2 mesh, with the ions' part from the harmonic modes at Γ. One soft mode can dominate that part in a cell.", "known_error": "These weren't themselves checked against measurements. In 356 oxide cells both constants were a median 2% above those of a method in VASP, whose static constant erred by about 25% against measured oxides. That one was 1.6 to 1.8 times too high for five of nine films with much La or Zr, and only 0.4 to 0.6 of the four highest measured constants, those of Nb₂O₅, SrTa₂O₆, LaLuO₃ and a bismuth borate.", "electronic_dielectric_constant": 3.78, "static_dielectric_constant": 16.5, "mean_born_charges_e": {"Ge": 3.32, "O": -2.07, "Pb": 2.9}}, "run_times": ["r²SCAN+rVV10 relaxation, perturbation theory with a field and Allen–Feldman sums in our DFT code (100 atoms): 828 s on 16 vCPUs (AMD EPYC)."]}